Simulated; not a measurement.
{"formula": "Ta2O5", "space_group": "C2/m", "property": "band gap's change with temperature", "method": {"name": "the non-adiabatic theory of Allen, Heine and Cardona, with r²SCAN's electrons and harmonic phonons from displaced atoms in a supercell, and a learned potential's thermal expansion", "program": "VASP 6.6.1, with our DFT code for the Born charges, the electronic permittivity and the expansion's effect on the gap; UPET 0.3.1 for the learned potentials; phonopy 4.13.0 to test the phonons; and our own scripts for the force constants, the longest polar waves, Fröhlich's estimate and the expansion", "known_error": "In our tests on tetrahedral group IV, III–V and II–VI semiconductors, 12 slopes near 300 K were typically 12% off measurement, mostly too gentle, and 15 zero-point shifts 40% off (most against the values in Miglio et al., arXiv:2011.12765), mostly too large in size, but other crystals may err far more: in LiH the method missed nearly all of the gap's measured fall from 0 to 300 K."}, "notes": ["The thermal expansion is by the quasi-harmonic approximation to first order, in the learned potential PET-MAD, on a structure that the potential relaxed and DFT didn't. Its strains are put on the cell that is given, and DFT gives their effect on the gap.", "Such potentials' expansions are typically 10 to 20% off measurement, and sometimes far more, and they often err on which axis expands more.", "The phonons were calculated in one supercell, of 168 atoms and with one wave vector for its electrons, and interpolated to a mesh of 20×20×20, with a correction for longer polar waves.", "A broadening of the levels by 20 meV leaves the polar phonons' part of the slope unsure by about 20%, and usually too steep.", "With Ta, spin–orbit coupling can change an edge and its shift.", "Each shift, and each change of the cell, is from the static crystal, whose atoms are at rest. A band edge's shift is positive upward in energy. The edges' wave vectors are the ground state's, and a real or warm crystal may order its valleys otherwise. Excitons, spin–orbit coupling and the phonons' anharmonicity are left out.", "Fröhlich's binding, αħω, is what the field of the polar phonons alone would give a carrier at its band edge, and is only for comparison. Its mass is the square of the mean of √m over directions and over the edge's bands, a polar phonon's energy from the edge.", "A band edge's k is in the reciprocal vectors of the cell that is given.", "The remaining notes are on the crystal's structure and ground state.", "The gap in r²SCAN is typically 20 to 30% too narrow, by our tests."], "caution": "Some of these results are doubtful; see the notes after them.", "structure": {"cell": {"a": 12.996, "b": 3.836, "c": 3.879, "beta": 90.36}, "sites": [["Ta", "4i", 0.1459, 0, 0.0296], ["O", "2a", 0, 0, 0], ["O", "4i", 0.1491, 0, 0.5081], ["O", "4i", 0.3148, 0, 0.9983]], "relaxed_in": "r²SCAN", "starting_structure": "a calculated one from the Open Quantum Materials Database"}, "values": {"slope_at_300_K_meV_per_K": null, "zero_point_shift_meV": null, "shift_at_300_K_meV": null}, "ground_state": {"method": "r²SCAN", "program": "our DFT code", "energy_above_hull_meV_per_atom": 14, "band_gap_eV": 2.84, "band_gap_with_spin_orbit_eV": 2.81, "magnetic_order": "none"}, "notes_on_the_results": {"notes": ["No value is given.", "In r²SCAN a phonon branch is imaginary or nearly so between the wave vectors that were calculated.", "Either the crystal is close to a distortion or the interpolation fails, and harmonic averages can't be trusted.", "The run's numbers follow all the same, and may be far off.", "Relaxed again for the vibrations, in the same cell, the atoms move by up to 0.02 Å.", "At a fixed lattice, zero-point motion moves the valence edge (at the zone-boundary point k = (0.5, 0.5, −0.5)) by +291 meV and the conduction edge (at the zone-boundary point k = (1, 0, 0)) by −115, and so the gap by −406.", "At 300 K these are +354, −72 and −426 meV.", "For comparison, the long-range field of polar phonons alone would bind a hole by 383 meV (α = 4.6, with ⟨√m⟩² = 3.5 electron masses), and an electron by 155 meV (α = 1.8, with ⟨√m⟩² = 0.57 electron masses).", "That is Fröhlich's αħω, with ε∞ = 4.7, ε₀ = 37.4 and a mean polar phonon of 85 meV.", "The phonons' mean energy is 46 meV.", "The atoms' root mean square displacements along one axis at 0 and 300 K are, in pm: O 5.9 and 9.3; Ta 2.7 and 6.5.", "The crystal distorts, or has imaginary modes at rest or under a slight strain, in the learned potential PET-OMAD, which relaxes the structure in place of DFT.", "The expansion changes the volume by +0.33% at 0 K and +0.22% at 300 K, by which temperature it has changed a by +0.48%, b by +0.33% and c by −0.58%.", "That would move the gap by −53 meV at 0 K and −94 meV at 300 K, with a slope of −0.107 meV/K.", "A second learned potential, PET-OMat, gives its own expansion, likewise of a structure that it relaxed, which moves the gap by −2 meV at 0 K and −47 meV at 300 K, with a slope of −0.174 meV/K.", "In all, the gap lies −459 meV from the static crystal's at 0 K, and −520 meV at 300 K.", "Near 300 K it changes by −0.286 meV/K: −0.180 by vibrations and −0.107 by expansion.", "With the static gap of 2.84 eV in r²SCAN, that leaves 2.32 eV at 300 K.", "None of these shifts is settled.", "Halving that mesh moves the shifts at 0 and 300 K by 25 and 20 meV, and the slope by 0.03 meV/K.", "Some phonons come out imaginary or next to zero from the interpolation, and the imaginary ones are left out.", "In a first supercell, of 112 atoms, a phonon branch came out imaginary or nearly so between the calculated wave vectors, so the run was repeated in one of 168 atoms, whose result this is.", "In the first supercell the gap's shifts at a fixed lattice, at 0 and 300 K, were −414 and −430 meV, with a slope of −0.169 meV/K, and may be far off.", "In VASP's runs for the vibrations, the gap between the wave vectors of the ground state's edges is 2.76 eV before any shift.", "The remaining notes are on the crystal's structure and ground state.", "The crystal lies 14 meV per atom above another structure of this formula, one built by analogy with a form of Nb₂O₅, in space group C2/c."]}, "run_times": {"this_property": ["Our DFT code, r²SCAN single point (7 atoms, 100 k-points): 4 s on 4 vCPUs (AMD EPYC).", "Our DFT code, r²SCAN DFPT permittivity and Born charges with their ground state (7 atoms, 100 k-points, further k-points of its own for the field's response): 12 s on 16 vCPUs (AMD EPYC).", "The learned potential PET-OMAD, relaxation and elastic constants (7 atoms): 13 s on 4 vCPUs (AMD EPYC).", "The learned potential PET-MAD, relaxation, and quasi-harmonic phonons in supercells (7-atom unit cell): 95 s on 4 vCPUs (AMD EPYC).", "Our DFT code, r²SCAN single point, 7 runs (7 atoms, 400 k-points): 9 to 11 s each on 4 vCPUs (AMD EPYC), summing to 70 s.", "Our DFT code, r²SCAN single point with band energies, 7 runs (7 atoms, 100 k-points): from 8 s to 11 s (both of those: bands at 94 k-points) on 4 vCPUs (AMD EPYC), summing to 62 s.", "The learned potential PET-OMat, relaxation, and quasi-harmonic phonons in supercells (7-atom unit cell): 90 s on 4 vCPUs (AMD EPYC)."]}}